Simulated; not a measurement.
{"material": "amorphous SiO₂/largely crystalline HfO₂ with an oxide layer of 50% Al and 50% Ho, at 10.9×10¹⁴ cations/cm²", "family": "thinner and thicker dipole layers between amorphous silica and largely crystalline hafnia", "design": {"dopant": "Al", "codopant": "Ho", "share": 50, "cations": 12}, "added_cations_1e14_per_cm2": {"Al": 5.44, "Ho": 5.44}, "method": "Learned potentials made this structure. NEP89 quenched the two films, and PET-MAD relaxed them, and then, with every mass set to 25 u, melted the middle of the stack at 5000 K, held it at 3200 K for 4.5 ps, cooled it to 1400 K in 9 ps and then to 100 K, and relaxed it. r²SCAN in our DFT code at 500 eV (PAW, Γ point, dipole correction) then relaxed it for up to 12 steps, towards 0.12 eV/Å. Atoms tagged 0 stayed where the potentials put them, and those tagged 2 moved as one body. The undoped stacks' and crystalline oxides' values were calculated beforehand in our DFT code, with the same PAW files. A threshold shift is the vacuum step of a blank, which is the same stack with a layer of HfO₂, less this stack's. The learned potential is poor for open 4f shells, so it melted Y in place of Ho, and only the DFT relaxation tells the two apart. There Ho is trivalent, with its 4f electrons held in the core, so their levels are left out of the gap. The blank's layer has as many cations as this one. What HSE06 adds to the blank is taken from a blank with eight. No cell was tested for whether bonds still join the silica to the hafnia.", "check_against_measurements": "At this dose the method failed its check. With La, Al and Y, mean shifts from the blank were 0.37 V off, where predicting no shift gives 0.29, though the three came out in the measured order. From the stack with no layer, which wasn't the check's zero, they were 0.20 V off. The measured values were interpolated or scaled from other doses, and the other elements and quantities are unchecked at this one. Measured with Al alone, in other stacks: +40 mV for each 10¹⁴/cm² (Suarez-Segovia et al., IEEE Electron Device Letters), and +0.12 V for 0.56 nm of its oxide (Zheng et al., IEEE Transactions on Electron Devices, 2022). No measured shift was compared for Ho.", "limits": "There is no silicon channel, gate metal or fixed charge, and the layer was put at the interface by hand. The potentials have no explicit long-range electrostatics. PET-MAD's energies favour large dipoles more than r²SCAN's do, so it probably exaggerates differences between layers. The slab's free faces can set its gap. The melt's height is fixed by an assumed volume for each oxide, which the added thickness mostly repeats.", "note": "This is one small glass. Its step scatters from glass to glass by 0.6 to 1.2 V, depending on the layer, so only the mean of many is a prediction. A state's shares are as our DFT code divides it among the atoms, and another division would give other shares.", "caution": "Some of these results are doubtful; see the notes after them.", "zero_of_the_shifts": "The blank only adds HfO₂ to HfO₂, which should shift nothing, yet its vacuum step lies 0.41 ± 0.05 V from that of the stack with no layer, for an unknown cause. So the zero of these shifts is unsure by about that much, and those from the blank were mostly more negative than the measured ones. This layer's mean shift is negative from the blank and positive from the stack with no layer, so the calculation doesn't show which way it moves a threshold.", "threshold_shift_of_all_cells_V": {"mean": -0.282, "standard_error": 0.087, "cells": 128, "mean_from_the_stack_with_no_layer": 0.128}, "r2SCAN": {"vacuum_step_hafnia_less_silica_eV": -2.347, "slab_gap_eV": 3.06, "highest_filled_state_shares": {"O": 0.95, "Si": 0.03, "Hf": 0.0, "Ho": 0.01, "Al": 0.01}, "lowest_empty_state_shares": {"O": 0.4, "Si": 0.0, "Hf": 0.6, "Ho": 0.0, "Al": 0.0}, "threshold_shift_V": 0.938, "largest_force_left_eV_per_angstrom": 0.041, "dopants": {"Al": {"effective_coordination_number": 4.41, "oxygen_bond_angstrom": 1.804, "share_of_its_oxygens_on_Si": 0.32, "share_of_its_oxygens_on_Hf": 0.58}, "Ho": {"effective_coordination_number": 5.03, "oxygen_bond_angstrom": 2.242, "share_of_its_oxygens_on_Si": 0.5, "share_of_its_oxygens_on_Hf": 0.53}}, "Si_O_Si_bridges": 39, "oxygens_on_one_Si": 18, "O_O_bonds": 0}, "structure_from_the_learned_potentials": {"cell_angstrom": [10.5, 10.5, 30.0], "elements": "O O Si O O O O O O O Si O O O Si Si O O Si Si O O Si Si O O Si O Si Si O Si Si Si Si Si O Si Si O Si O Si O O O O O Si O O O O O O Si O O O O O O O Si O O Si O O O O O Hf O O Hf O O O O O Hf Hf Hf O Hf O O O O Hf O O O Hf O O Hf Hf O O O O O O O Hf O O O Hf Hf Hf O O O O O O O O Hf O O O Hf Hf Hf O Hf O Hf O O Hf O O O O Hf Hf Hf O O Ho Al O O Al O Al Ho Ho O O O Ho O O O Ho O Al Ho O O O O Al O O Al O O", "tags": "010111010010110100001001011111000111000000000101000011110111110111111000211212212211112222212211112211211212211121122121221121121222211211221221111111111111111111111111111111", "positions_angstrom": [[8.918, 8.432, 8.357], [3.573, 2.953, 13.859], [9.775, 1.052, 7.124], [7.465, 9.954, 10.076], [7.801, 7.217, 10.327], [0.518, 9.446, 13.087], [4.837, 8.443, 7.955], [8.721, 10.497, 15.433], [6.283, 1.078, 8.571], [0.777, 1.049, 6.536], [6.38, 9.738, 17.465], [5.702, 6.305, 5.527], [0.686, 0.309, 10.886], [5.126, 6.685, 9.995], [7.134, 6.383, 6.399], [10.147, 10.165, 11.934], [3.78, 4.45, 5.272], [2.109, 9.531, 5.411], [1.842, 8.138, 6.253], [5.511, 2.351, 7.925], [9.497, 8.841, 11.123], [2.535, 3.349, 7.226], [4.111, 5.93, 5.923], [8.084, 3.742, 10.464], [6.579, 3.515, 7.703], [2.936, 7.165, 19.143], [0.545, 1.475, 9.804], [6.607, 6.752, 12.441], [7.267, 0.457, 14.851], [8.41, 8.675, 9.878], [4.159, 5.885, 7.547], [8.142, 3.76, 7.425], [2.794, 3.078, 8.795], [2.022, 3.297, 13.867], [1.006, 4.187, 10.877], [1.526, 8.196, 12.988], [8.94, 2.442, 6.824], [2.239, 0.499, 6.109], [9.228, 8.556, 6.767], [8.087, 7.658, 5.997], [5.133, 6.892, 8.39], [8.111, 5.044, 6.4], [3.501, 2.99, 5.961], [4.367, 2.756, 8.994], [4.866, 2.257, 6.451], [0.097, 2.883, 10.445], [2.849, 6.98, 5.604], [6.827, 4.81, 10.611], [3.508, 9.333, 8.285], [3.264, 0.193, 7.391], [6.653, 6.576, 7.941], [2.259, 8.384, 7.822], [5.582, 1.099, 11.172], [2.569, 8.14, 11.795], [1.398, 3.776, 12.434], [3.696, 9.323, 11.455], [0.204, 7.961, 6.309], [2.29, 4.197, 9.855], [7.761, 2.168, 10.415], [6.461, 10.145, 13.714], [9.218, 0.769, 12.593], [1.475, 4.488, 14.917], [8.663, 4.085, 8.936], [6.748, 0.924, 10.126], [3.511, 9.641, 9.857], [0.179, 5.531, 10.794], [6.464, 6.375, 10.871], [1.979, 1.723, 9.147], [0.635, 6.839, 13.094], [9.102, 10.183, 6.514], [2.8, 1.732, 5.179], [9.939, 0.973, 8.743], [10.331, 7.943, 24.395], [0.134, 6.809, 20.002], [8.791, 10.464, 21.077], [6.83, 2.695, 24.397], [8.048, 7.882, 20.518], [1.583, 3.988, 24.769], [3.33, 1.22, 23.007], [4.814, 5.517, 21.128], [10.329, 9.194, 22.811], [3.33, 2.694, 24.395], [2.027, 9.07, 18.467], [6.837, 6.226, 20.69], [5.443, 7.903, 20.565], [10.398, 4.795, 20.227], [8.581, 1.549, 24.821], [3.33, 6.47, 23.009], [6.832, 6.47, 23.009], [8.579, 9.238, 24.769], [8.581, 5.357, 23.296], [8.591, 5.385, 21.215], [10.331, 6.472, 23.005], [1.579, 1.547, 24.819], [9.591, 9.779, 17.035], [6.155, 3.025, 17.291], [3.905, 4.91, 18.429], [10.1, 1.138, 20.13], [3.331, 7.944, 24.396], [5.08, 1.548, 24.821], [5.628, 8.391, 17.132], [9.874, 4.687, 18.284], [10.33, 1.221, 23.009], [2.525, 9.164, 20.471], [6.878, 5.175, 19.069], [5.081, 6.798, 24.821], [5.755, 4.911, 17.496], [6.83, 9.193, 22.812], [10.33, 3.945, 22.815], [3.434, 0.2, 15.541], [3.586, 7.527, 20.988], [0.697, 6.448, 15.133], [6.832, 7.942, 24.396], [7.843, 9.384, 18.06], [5.004, 0.108, 21.268], [5.076, 3.988, 24.77], [8.577, 3.99, 24.771], [3.995, 2.446, 19.836], [6.831, 1.22, 23.009], [1.514, 3.721, 19.23], [8.583, 6.797, 24.821], [5.08, 0.107, 23.296], [0.068, 9.41, 19.152], [1.398, 0.938, 21.081], [3.33, 3.944, 22.811], [3.304, 0.706, 20.494], [3.251, 4.237, 20.216], [1.579, 0.108, 23.294], [2.36, 2.386, 16.803], [5.08, 5.358, 23.297], [5.08, 9.238, 24.769], [8.579, 0.109, 23.296], [6.83, 3.943, 22.813], [9.892, 3.083, 16.245], [9.914, 8.352, 20.78], [1.578, 9.238, 24.767], [2.998, 0.265, 18.553], [2.929, 8.188, 16.913], [3.331, 9.192, 22.812], [10.331, 2.694, 24.397], [0.999, 3.893, 17.124], [1.58, 5.358, 23.297], [1.579, 6.797, 24.821], [1.578, 5.877, 16.951], [8.492, 3.053, 17.91], [3.391, 8.922, 15.362], [5.155, 8.784, 11.817], [9.785, 7.752, 16.2], [8.362, 6.837, 15.53], [5.669, 0.109, 18.638], [1.851, 1.032, 15.741], [4.423, 1.564, 17.362], [4.824, 1.28, 13.084], [1.017, 10.237, 16.695], [4.734, 8.151, 14.555], [7.305, 2.001, 14.399], [9.334, 2.563, 13.715], [2.045, 8.068, 14.553], [3.292, 0.008, 12.471], [1.791, 5.319, 21.21], [9.233, 6.228, 12.156], [9.352, 2.908, 20.142], [3.188, 6.442, 17.499], [6.755, 9.709, 20.405], [1.146, 1.941, 14.346], [9.46, 1.075, 18.222], [8.77, 4.013, 11.969], [9.357, 5.774, 14.539], [5.757, 7.291, 15.766], [7.074, 6.01, 16.41], [6.303, 0.338, 16.235], [6.037, 8.369, 13.287], [7.182, 7.826, 14.713], [4.521, 6.094, 16.343]]}, "structure_after_r2SCAN": {"cell_angstrom": [10.5, 10.5, 30.0], "elements": "O O Si O O O O O O O Si O O O Si Si O O Si Si O O Si Si O O Si O Si Si O Si Si Si Si Si O Si Si O Si O Si O O O O O Si O O O O O O Si O O O O O O O Si O O Si O O O O O Hf O O Hf O O O O O Hf Hf Hf O Hf O O O O Hf O O O Hf O O Hf Hf O O O O O O O Hf O O O Hf Hf Hf O O O O O O O O Hf O O O Hf Hf Hf O Hf O Hf O O Hf O O O O Hf Hf Hf O O Ho Al O O Al O Al Ho Ho O O O Ho O O O Ho O Al Ho O O O O Al O O Al O O", "tags": "010111010010110100001001011111000111000000000101000011110111110111111000211212212211112222212211112211211212211121122121221121121222211211221221111111111111111111111111111111", "positions_angstrom": [[8.918, 8.432, 8.357], [3.579, 2.794, 13.809], [9.775, 1.052, 7.124], [7.446, 9.924, 10.072], [7.779, 7.198, 10.313], [0.556, 9.383, 13.039], [4.837, 8.443, 7.955], [8.737, 10.32, 15.27], [6.283, 1.078, 8.571], [0.777, 1.049, 6.536], [6.386, 9.535, 17.278], [5.702, 6.305, 5.527], [0.705, 0.281, 10.875], [5.106, 6.611, 9.979], [7.134, 6.383, 6.399], [10.162, 10.12, 11.907], [3.78, 4.45, 5.272], [2.109, 9.531, 5.411], [1.842, 8.138, 6.253], [5.511, 2.351, 7.925], [9.495, 8.811, 11.099], [2.535, 3.349, 7.226], [4.111, 5.93, 5.923], [8.094, 3.69, 10.444], [6.579, 3.515, 7.703], [2.948, 6.882, 18.924], [0.557, 1.449, 9.795], [6.616, 6.652, 12.413], [7.3, 0.308, 14.699], [8.398, 8.655, 9.868], [4.159, 5.885, 7.547], [8.142, 3.76, 7.425], [2.794, 3.078, 8.795], [2.031, 3.142, 13.735], [0.995, 4.168, 10.815], [1.505, 8.097, 12.866], [8.94, 2.442, 6.824], [2.239, 0.499, 6.109], [9.228, 8.556, 6.767], [8.087, 7.658, 5.997], [5.133, 6.892, 8.39], [8.111, 5.044, 6.4], [3.501, 2.99, 5.961], [4.367, 2.756, 8.994], [4.866, 2.257, 6.451], [0.086, 2.855, 10.426], [2.849, 6.98, 5.604], [6.847, 4.766, 10.6], [3.508, 9.333, 8.285], [3.264, 0.193, 7.391], [6.653, 6.576, 7.941], [2.259, 8.384, 7.822], [5.561, 1.064, 11.154], [2.55, 8.032, 11.675], [1.481, 3.744, 12.332], [3.702, 9.211, 11.41], [0.204, 7.961, 6.309], [2.273, 4.226, 9.801], [7.766, 2.122, 10.411], [6.51, 10.019, 13.542], [9.223, 0.704, 12.576], [1.442, 4.3, 14.797], [8.663, 4.085, 8.936], [6.738, 0.894, 10.116], [3.502, 9.646, 9.852], [0.126, 5.483, 10.731], [6.452, 6.32, 10.835], [1.998, 1.718, 9.167], [0.555, 6.785, 12.968], [9.102, 10.183, 6.514], [2.8, 1.732, 5.179], [9.939, 0.973, 8.743], [10.288, 7.592, 24.156], [0.111, 6.55, 19.772], [8.739, 10.167, 20.838], [6.787, 2.344, 24.158], [8.004, 7.583, 20.256], [1.54, 3.637, 24.53], [3.288, 0.869, 22.769], [4.775, 5.194, 20.891], [10.286, 8.843, 22.572], [3.288, 2.343, 24.156], [1.998, 8.786, 18.255], [6.793, 5.934, 20.448], [5.392, 7.6, 20.368], [10.359, 4.535, 19.987], [8.538, 1.198, 24.583], [3.288, 6.12, 22.771], [6.789, 6.119, 22.77], [8.536, 8.887, 24.53], [8.538, 5.007, 23.058], [8.544, 5.087, 20.981], [10.288, 6.121, 22.767], [1.536, 1.196, 24.581], [9.598, 9.561, 16.836], [6.139, 2.755, 17.082], [3.884, 4.621, 18.159], [10.052, 0.881, 19.908], [3.288, 7.593, 24.158], [5.037, 1.197, 24.582], [5.648, 8.161, 17.015], [9.814, 4.438, 18.062], [10.287, 0.87, 22.77], [2.445, 8.861, 20.27], [6.828, 4.919, 18.816], [5.038, 6.447, 24.582], [5.738, 4.643, 17.225], [6.787, 8.842, 22.574], [10.287, 3.594, 22.576], [3.453, 0.032, 15.405], [3.534, 7.222, 20.772], [0.702, 6.289, 14.974], [6.789, 7.592, 24.157], [7.851, 9.196, 17.884], [4.957, -0.218, 21.039], [5.033, 3.638, 24.531], [8.534, 3.639, 24.532], [3.937, 2.157, 19.596], [6.788, 0.87, 22.771], [1.46, 3.471, 18.997], [8.54, 6.446, 24.583], [5.038, -0.244, 23.058], [0.031, 9.164, 18.916], [1.357, 0.665, 20.834], [3.287, 3.593, 22.573], [3.268, 0.412, 20.267], [3.217, 3.958, 19.936], [1.536, -0.243, 23.055], [2.304, 2.149, 16.656], [5.037, 5.007, 23.058], [5.037, 8.887, 24.531], [8.536, -0.242, 23.058], [6.787, 3.592, 22.575], [9.825, 2.882, 16.01], [9.858, 8.091, 20.51], [1.536, 8.887, 24.529], [3.012, -0.05, 18.344], [2.957, 7.963, 16.721], [3.288, 8.841, 22.573], [10.288, 2.343, 24.158], [0.953, 3.676, 16.904], [1.537, 5.007, 23.058], [1.536, 6.447, 24.583], [1.552, 5.678, 16.799], [8.451, 2.793, 17.682], [3.408, 8.755, 15.195], [5.165, 8.659, 11.72], [9.803, 7.542, 16.064], [8.371, 6.641, 15.391], [5.675, -0.09, 18.452], [1.838, 0.825, 15.543], [4.389, 1.326, 17.19], [4.838, 1.144, 13.062], [1.025, 10.003, 16.484], [4.772, 8.005, 14.43], [7.312, 1.873, 14.328], [9.307, 2.512, 13.672], [2.073, 7.884, 14.399], [3.322, -0.172, 12.514], [1.769, 5.036, 20.978], [9.175, 6.14, 12.071], [9.306, 2.647, 19.913], [3.191, 6.199, 17.271], [6.704, 9.393, 20.173], [1.143, 1.787, 14.173], [9.475, 0.872, 17.993], [8.775, 3.95, 11.955], [9.368, 5.592, 14.393], [5.776, 7.099, 15.614], [7.07, 5.768, 16.193], [6.295, 0.118, 16.047], [6.067, 8.261, 13.186], [7.228, 7.715, 14.641], [4.522, 5.89, 16.121]]}, "notes_on_the_results": {"known_limit": "Where our DFT code holds a lanthanide's 4f shell in the core, it uses pslibrary's PAW files with an added f projector. That projector was set by agreement with VASP, so a repeat in VASP isn't wholly independent. "}, "run_times": ["melt and quench of 2 cells with the learned potential PET-MAD, 64 runs (174 atoms): 2,247 to 5,195 s each on 4 vCPUs (AMD EPYC, Intel Xeon).", "r²SCAN relaxation in our DFT code, 128 runs (174 atoms): 154 to 872 s each on 16 vCPUs (AMD EPYC, Intel Xeon).", "HSE06 single point in our DFT code, 4 runs (174 atoms): 819 to 1,365 s each on 16 vCPUs (AMD EPYC, Intel Xeon)."]}